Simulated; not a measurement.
{"formula": "BiPtSe", "space_group": "P3m1", "property": "relaxed structure and formation energy", "method": {"name": "r²SCAN", "program": "dft", "known_error": "On compounds other than oxides and halides in our tests, it missed measured formation enthalpies by 0.06 eV per atom and volumes by 1.6% on average. Its competing phases and elements may have used any of our builds. Put on one zero, their energies agreed within 0.13 meV per atom in nine of ten, but about one magnetic run in fifty ended in another state."}, "notes": ["A learned potential took the relaxation's first steps, and DFT finished it. No distortion of lower symmetry was looked for, except any that an order of spins or orbitals brings, so the crystal may be unstable against one.", "The values with spin–orbit coupling rest on a further run, with no atom moved. All the others leave it out. In our tests on four compounds of Pb, formation energies lay 0.12 eV per atom below measured enthalpies on average without the coupling, and 0.03 below with it.", "The hull is built from a list of measured and predicted phases of these elements, in the same method. Most of those were relaxed by a learned potential and then loosely by DFT, which in a few left the potential's cell as it was.", "In our tests the cohesive energies of 22 transition metals missed by 0.4 eV per atom on average, and a compound carries its elements' errors in proportion.", "Without spin–orbit coupling, which lowers free atoms of Tl, Pb, Bi and Po, the cohesive energy is too high.", "The states at the Fermi level are averaged over about 0.1 eV.", "The formation energy is relative to rhombohedral Bi, fcc Pt and trigonal Se."], "structure": {"cell": {"a": 4.001, "c": 5.097}, "sites": [["Bi", "1a", 0, 0, 0], ["Pt", "1b", "1/3", "2/3", 0.2895], ["Se", "1c", "2/3", "1/3", 0.5202]], "relaxed_in": "r²SCAN", "before_relaxation": {"source": "a calculated one from the Alexandria database", "space_group": "P3m1", "cell": {"a": 4.015, "c": 5.158}, "sites": [["Bi", "1a", 0, 0, 0], ["Pt", "1b", "1/3", "2/3", 0.2951], ["Se", "1c", "2/3", "1/3", 0.5227]]}}, "values": {"formation_energy_eV_per_atom": -0.332, "energy_above_hull_meV_per_atom": 57, "cohesive_energy_eV_per_atom": 3.83, "band_gap_eV": 0.0, "states_at_fermi_level_per_eV_per_atom": 0.49, "unenhanced_sommerfeld_coefficient_mJ_per_K2_per_mol_of_atoms": 1.16, "density_g_per_cm3": 11.35, "volume_Å3_per_atom": 23.55, "magnetic_order": "none", "formation_energy_with_spin_orbit_eV_per_atom": -0.289, "band_gap_with_spin_orbit_eV": 0.0, "states_at_fermi_level_with_spin_orbit_per_eV_per_atom": 0.49, "dimensions_of_bonding": 3, "is_polar": true, "nearest_neighbours_Å": {"Pt–Se": 2.59, "Bi–Pt": 2.74}, "neighbours": {"Bi": "3 Pt at 2.74 Å and 3 Se at 3.36 Å [3 more Se at 3.52 Å]", "Pt": "3 Se at 2.59 Å and 3 Bi at 2.74 Å", "Se": "3 Pt at 2.59 Å and 3 Bi at 3.36 Å [SePt₃ trigonal pyramid]"}, "lowest_mixture_of_other_formulas": [{"formula": "PtBi2", "space_group": "Pbca", "share_of_atoms": 0.5, "formation_energy_eV_per_atom": -0.276, "structure_is_from": "the Materials Project"}, {"formula": "PtSe2", "space_group": "P-3m1", "share_of_atoms": 0.5, "formation_energy_eV_per_atom": -0.458, "structure_is_from": "the Materials Project"}], "energy_above_that_mixture_meV_per_atom": 35}, "measured": ["Measured on PtBiSe (pyrite type): band gap 0 eV (a metal, no gap)."], "notes_on_the_results": {"notes": ["Through its 3 Se, Bi shares edges with 3 Pt, and corners with 6 Bi (Bi–Se–Bi 73°) and 3 Pt. Through its 3 Se, Pt shares edges with 3 Bi, and corners with 3 Bi and 6 Pt (Pt–Se–Pt 101°).", "The strongest bonds, judged by their lengths, form layers, but the longer bonds between those, of which the shortest is Bi–Se at 3.36 Å, add up to enough for the network to count as three-dimensional. They wouldn't if all were about 0.1 Å longer, so calling it three-dimensional says little about how firmly the layers hold.", "The crystal lies 57 meV per atom above another structure of this formula, one from the Materials Project in space group P2_13. That structure has a formation energy of −0.389 eV per atom and 23.0 Å³ per atom, and is listed with 12 atoms in its primitive cell. On its own mesh of k-points, that structure's gap is zero in r²SCAN. The Materials Project or the COD lists a sample in that space group.", "No lower state came from starting with parallel spins."]}, "run_times": {"relaxation_and_ground_state": ["The learned potential PET-MAD, first guess at the structure, which DFT may not use (3 atoms): 15 s on 4 vCPUs (AMD EPYC).", "r²SCAN single point, 4 runs (3 atoms): from 7 s (525 k-points, light settings) to 12 s (525 k-points, spin-polarised, light settings) on 4 vCPUs (Intel Xeon), summing to 40 s.", "r²SCAN relaxation (3 atoms, 486 k-points, 7 steps): 15 s on 4 vCPUs (Intel Xeon).", "r²SCAN relaxation (3 atoms, 3,757 k-points, 6 steps): 20 s on 16 vCPUs (Intel Xeon).", "r²SCAN single point with band energies (3 atoms, 800 k-points, bands at 359 k-points): 16 s on 4 vCPUs (Intel Xeon).", "r²SCAN single point with density of states (3 atoms, 2,156 k-points): 22 s on 4 vCPUs (Intel Xeon).", "r²SCAN+SOC single point with density of states (3 atoms, 2,156 k-points): 17 s on 16 vCPUs (Intel Xeon).", "Together these used 17 vCPU-minutes."]}}